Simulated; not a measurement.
{"material": "amorphous HfO₂", "defect": "B in place of Hf", "method": "These results are calculated by density functional theory, in the hybrid HSE06 unless a key names another functional. The film is modelled by 6 periodic cells, with no surface, which were chosen from 12 for a low energy and a wide gap. First the learned potential PET-MAD-S 1.6 quenched them from the melt at about 70 K/ps, with springs to keep hot anions from pairing. r²SCAN then aged each by keeping whichever of over 100 local disturbances lowered it, and r²SCAN+rVV10 relaxed it to zero stress. Plain r²SCAN then relaxed its atoms once more. Each site is a random Hf atom of a cell. The film only relaxes about the defect, and isn't melted or annealed with it, so an impurity that was there during growth may be bonded otherwise. Our plane-wave PAW DFT code relaxed each charge at fixed volume and spin, first in r²SCAN (500 eV) from distorted starts and from the neighbouring charges' structures, and then in HSE06 (450 eV) from the best of those, at Γ. Spin–orbit coupling and zero-point motion are left out. Charged cells have Kumagai and Oba's correction, and vertical levels that of Gake et al., both in our own code, with the film's dielectric constants from perturbation theory in r²SCAN, at Γ in one to three of its cells.", "known_error": "In our tests, mostly on vacancies, H and main-group guests in oxides and nitrides, a site's thermodynamic level in HSE06 moved by 0.05 eV in VASP at the same structures (root mean square), by 0.2 in a cell four times as large, and by 0.2 with 60% more starts, which moved a mean of six sites by 0.1. Most hardly moved, and a few by 1 eV or more. Those starts moved HSE06's vertical levels by 0.4 eV, and formation energies in both HSE06 and r²SCAN by 0.2, apart from two sites in Si₃N₄. Where we compared them, HSE06's gaps of such cells lay from about 1.5 eV under measured ones (SiO₂ and AlN) to about 1 over (Nb₂O₅), so whether a level near an edge is in a real film's gap isn't settled.", "check_against_measurements": "In HSE06, eleven vertical levels in amorphous oxides were 0.9 eV from measured absorption, photoemission and detrapping energies (root mean square), which misses our bar of 0.6, though an absorption also has the attraction that these leave out. The error in a change was 1.2 eV, against 2.1 for predicting none. HSE06's thermodynamic levels in two silicate glasses failed against redox potentials in melts: under 80% of pairs were in order, and changes were worse than predicting none. A melt compensates each charge and these cells don't, and the errors follow the defect's charge, by about 1 eV for each unit.", "definitions": "A level is the Fermi level at which two relaxed charges are equal in energy, whatever barrier lies between them. A vertical level keeps the atoms of its first charge, and has no attraction between electron and hole. Each method's edges are its own highest filled and lowest empty levels of the same cell with nothing added. They can be tail states, and they and the film's own traps can lie on the miscoordinated atoms that a fast quench leaves. U is the level at which a charge gains an electron less that at which it loses one. It is given only at sites where every carrier is on or beside the defect, and the spin on the B changes in both steps with no bond between anions made or broken, so its mean needn't be the difference of the mean levels. A carrier counts as spread if under about half of it lies in a sphere of 15 atoms' volume. So small a cell can't hold a shallow, hydrogen-like state. A state with no unpaired electron is spin-restricted. Each method has its own state of each charge, which is the lowest that it found, except that one with a spread carrier has to be 0.7 eV lower to count, and one with a carrier trapped elsewhere 0.5 eV. Charges that weren't tried can be lower, as the film itself can trap further carriers. A bond is any contact within 0.45 Å of the covalent radii's sum that no third atom bridges at over 80°. Formation energies have the Fermi level at the method's own valence edge, and exchange atoms with α-rhombohedral B and hcp Hf. They leave out what the glass itself gained, where undoing the defect shows a gain. If the B held all the change, its formal valence would be the charge plus 4. An atom's spin or share is that in its Voronoi cell.", "charges_tried": ["0", "−1"], "site": "6 of 6", "place_angstrom": [5.63, 3.45, 8.88], "bonds_of_the_Hf_that_was_there_in_r2scan": "O at 1.91, O at 2.00, O at 2.01, O at 2.04, O at 2.18 Å", "the_host_cells_atoms_by_number_of_bonds_in_r2scan": {"Hf": {"5": 1, "6": 12, "7": 19, "8": 4}, "O": {"2": 3, "3": 42, "4": 25, "5": 2}}, "structure_before_relaxing_made_from_the_r2scan_host": {"lattice_angstrom": [[11.318, 0.218, -0.187], [0.216, 10.967, -0.018], [-0.187, -0.018, 10.689]], "positions_angstrom": {"Hf1": [10.1, 7.27, 6.88], "Hf2": [10.08, 7.34, -0.16], "Hf3": [4.22, 4.71, 1.27], "Hf4": [3.18, 8.56, 7.41], "Hf5": [4.3, 5.72, 5.97], "Hf6": [0.74, 1.91, 9.26], "Hf7": [3.31, 7.65, 10.53], "Hf8": [9.92, 6.94, 3.65], "Hf9": [4.31, 1.42, 3.61], "Hf10": [8.03, 4.73, 6.18], "Hf11": [7.99, 10.23, 10.1], "Hf12": [1.18, 5.61, 9.34], "Hf13": [7.8, 1.91, 4.42], "Hf14": [8.94, 9.8, 5.06], "Hf15": [10.22, 3.78, 3.94], "Hf16": [-0.33, 9.79, 8.67], "Hf17": [8.78, 4.35, 9.51], "Hf18": [6.71, 10.39, 2.45], "Hf19": [6.57, 7.14, 8.35], "Hf20": [2.04, 3.28, 3.38], "Hf21": [1.45, 6.5, 2.17], "Hf22": [1.15, 5.49, 5.66], "Hf23": [7.9, 4.55, 2.11], "Hf24": [3.75, 8.6, 3.21], "Hf25": [6.62, 7.55, 4.53], "Hf26": [10.22, 2.08, 1.03], "Hf27": [1.9, 0.21, 1.03], "Hf28": [3.78, 1.9, 6.77], "Hf29": [4.54, -0.04, 9.56], "Hf30": [0.54, 1.5, 5.99], "Hf31": [6.94, 7.34, 1.05], "Hf32": [6.18, 10.42, 6.59], "Hf33": [1.08, 9.06, 5.13], "Hf34": [10.05, 9.96, 1.89], "Hf35": [8.76, 1.84, 7.6], "O36": [9.69, 5.17, 2.56], "O37": [3.11, 9.21, 5.15], "O38": [9.78, 5.43, 5.28], "O39": [1.72, 8.12, 3.36], "O40": [7.88, 0.41, 6.14], "O41": [3.01, 9.28, 1.21], "O42": [3.91, 9.16, 9.28], "O43": [-0.02, 0.03, 1.91], "O44": [1.46, 3.71, 9.03], "O45": [4.67, 6.93, 7.61], "O46": [5.22, 1.12, 5.49], "O47": [6.82, 5.11, 8.75], "O48": [8.09, 9.11, 1.48], "O49": [5.84, 8.35, 2.53], "O50": [0.67, 3.43, 5.29], "O51": [7.43, 2.56, 8.99], "O52": [6.85, 9.63, 4.55], "O53": [2.89, 4.73, 4.82], "O54": [10.83, 1.2, 7.48], "O55": [6.56, 8.44, 6.69], "O56": [8.64, 3.49, 0.59], "O57": [6.64, 10.46, 8.54], "O58": [4.18, 3.32, 2.84], "O59": [8.41, 6.46, 7.53], "O60": [6.31, 1.42, 3.07], "O61": [10.65, 7.96, 8.67], "O62": [4.65, 7.15, 4.48], "O63": [10.56, 7.67, 1.81], "O64": [8.84, 0.55, 0.82], "O65": [4.28, 10.51, 7.26], "O66": [7.81, 4.04, 4.18], "O67": [8.43, 6.07, 0.42], "O68": [6.09, 5.48, 1.71], "O69": [6.28, 10.68, 0.41], "O70": [13.85, 1.58, 2.38], "O71": [8.97, 2.56, 2.78], "O72": [8.68, 7.77, 5.19], "O73": [9.27, 3.87, 7.57], "O74": [4.69, 10.48, 3.01], "O75": [0.48, 5.53, 3.71], "O76": [0.31, 5.68, 7.47], "O77": [3.1, 5.57, 10.33], "O78": [8.67, 10.98, 3.39], "O79": [-0.68, 5.29, -0.74], "O80": [1.95, 1.55, 7.47], "O81": [4.43, 3.86, 7.11], "O82": [10.03, 2.55, 9.59], "O83": [2.17, 4.61, 1.87], "O84": [4.95, 3.51, 10.67], "O85": [4.87, 1.65, 8.45], "O86": [10.4, 9.15, 3.78], "O87": [9.76, 2.22, 5.3], "O88": [2.78, 1.97, 4.98], "O89": [3.51, 6.84, 1.9], "O90": [2.57, 6.8, 6.28], "O91": [0.65, 10.94, 4.84], "O92": [10.21, 9.42, -0.15], "O93": [1.0, 6.91, 0.3], "O94": [5.38, 7.29, 10.3], "O95": [8.98, 0.03, 8.69], "O96": [7.32, 2.83, 6.29], "O97": [11.37, 7.46, 5.24], "O98": [12.01, 2.19, 11.05], "O99": [2.2, 7.41, 8.86], "O100": [10.13, 9.39, 6.61], "O101": [0.15, 2.76, 2.81], "O102": [7.8, 8.15, 9.74], "O103": [3.03, 0.9, 10.38], "O104": [7.86, 6.76, 3.06], "O105": [1.33, 9.34, 7.2], "O106": [0.72, -0.22, 9.83], "O107": [6.39, 5.84, 5.77], "B108": [5.63, 3.45, 8.88]}}, "gap_in_hse06_ev": 5.61, "gap_in_r2scan_ev": 4.49, "levels": [{"charges": "0/−1", "above_valence_edge_in_hse06_ev": 1.14, "below_conduction_edge_in_hse06_ev": 4.47, "above_valence_edge_in_r2scan_ev": 0.42, "notes_on_hse06": ["Here a carrier lies mainly on the film's atoms beyond the defect's first neighbours at charge 0, in a trap that the film has anyway or that the defect made."]}], "states_in_hse06": [{"charge": "0", "unpaired_electrons": 1, "carriers": "some trapped elsewhere in the film", "lowest_of_the_charges_tried_at_fermi_levels": "below 1.14 eV", "formation_energy_in_r2scan_ev": 5.89, "bonds_of_the_added_B": "O at 1.37, O at 1.39, O at 1.41 Å", "atoms_with_most_spin": [{"atom": "O47", "spin": 0.7, "from_the_added_atom_angstrom": 2.9, "bonds": "Hf at 2.12, Hf at 2.24, Hf at 2.45 Å"}, {"atom": "O59", "spin": 0.27, "from_the_added_atom_angstrom": 4.9, "bonds": "Hf at 2.03, Hf at 2.13, Hf at 2.27 Å"}], "other_minima": [{"uncorrected_energy_over_this_in_hse06_ev": 0.5, "unpaired_electrons": 1, "carriers": "on or beside the defect"}, {"uncorrected_energy_over_this_in_hse06_ev": 0.59, "unpaired_electrons": 1, "carriers": "on or beside the defect"}], "unpaired_electrons_tried_in_either_method": [1], "starts": {"HSE06": 3, "r²SCAN": 9}, "largest_force_ev_per_angstrom": 0.017, "relaxed_positions_of_atoms_that_moved_over_0.15_angstrom": {"Hf3": [4.33, 4.51, 1.01], "Hf28": [3.85, 2.08, 6.83], "O47": [7.0, 5.17, 8.44], "O51": [7.23, 2.63, 9.09], "O53": [2.84, 4.91, 4.57], "O58": [4.22, 3.23, 2.68], "O65": [4.31, 10.66, 7.36], "O81": [4.2, 3.98, 6.76], "O84": [5.33, 3.4, 10.43], "O85": [5.01, 1.92, 8.61], "B108": [5.88, 2.71, 9.39]}}, {"charge": "−1", "unpaired_electrons": 0, "lowest_of_the_charges_tried_at_fermi_levels": "above 1.14 eV", "formation_energy_in_r2scan_ev": 6.3, "correction_included_in_hse06_ev": 0.4, "bonds_of_the_added_B": "O at 1.37, O at 1.39, O at 1.42 Å", "unpaired_electrons_tried_in_either_method": [0], "starts": {"HSE06": 1, "r²SCAN": 7}, "largest_force_ev_per_angstrom": 0.03, "relaxed_positions_of_atoms_that_moved_over_0.15_angstrom": {"Hf3": [4.33, 4.47, 1.01], "Hf17": [8.61, 4.37, 9.56], "Hf21": [1.59, 6.4, 2.19], "Hf28": [3.84, 2.07, 6.85], "O47": [6.93, 5.13, 8.57], "O51": [7.23, 2.54, 9.12], "O53": [2.84, 4.92, 4.57], "O58": [4.22, 3.22, 2.7], "O59": [8.41, 6.58, 7.42], "O65": [4.31, 10.62, 7.37], "O81": [4.15, 3.97, 6.76], "O84": [5.32, 3.33, 10.47], "O85": [5.0, 1.9, 8.6], "B108": [5.88, 2.67, 9.4]}}]}